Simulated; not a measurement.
{"formula": "Cr2AlC", "space_group": "P6_3/mmc", "property": "thermal expansion", "method": {"name": "the quasi-harmonic approximation to first order (Grüneisen's relation), by finite displacements in r²SCAN", "program": "The DFT code for the forces and stresses, with our own scripts for the phonons and their sums", "known_error": "In our test of r²SCAN on 24 metals, mostly elements, the mean coefficient near 300 K was typically 10% from the measured one, and nine in ten were within 27%, while along an axis r²SCAN and PBEsol differed by up to 7 × 10⁻⁶/K in seven metals, and by 17 in a layered one."}, "notes": ["The phonons are frozen waves at 2 special wavevectors, in supercells of up to 32 atoms, with the crystal pulled and pushed by up to 0.8%.", "The modes and the stiffness are kept as at 0 K, so above 300 K a real crystal's coefficient usually rises further than these do.", "The full quasi-harmonic approximation, which lets the crystal soften as it swells and here, as a simplification, takes each frequency as a straight line in the strain, is no surer than the first order.", "In our test, a finer set of wavevectors typically moved the Grüneisen parameter of a group of modes by under 0.1, but by up to 0.4, and its mean frequency by up to 6%.", "The listed modes are at the volume of 0 K, and their Grüneisen parameters are for pressure from all sides. A single mode's is less sure than a group's, above all at a low frequency.", "In a metal the axes are much less sure than their mean.", "Left out are defects, melting and other changes of phase, and any anharmonicity beyond the modes' shift with strain.", "The spins are held in their order of 0 K at every temperature, so the change of volume as that order is lost, as in Invar, is left out too, as is their heat capacity.", "Heat's excitation of an ion's low-lying d or f levels isn't calculated, so where such levels are unequally filled the axes can be far off.", "In our test of r²SCAN on magnetic metals, the mean coefficient was 1% too high for Fe, 18% too high for Co, 19% too low for Ni (against values from memory), and 2.4 times the measured one for Cr, which is near its Néel point.", "A mean coefficient is over the directions, and at one temperature unless a range is named. The bulk moduli are Reuss's bound. Those at 0 and 300 K are the static lattice's at those temperatures' volumes, so they have only the softening that comes from swelling. The modes are grouped by frequency, and their Grüneisen parameters are weighted by heat capacity. Those, the thermal pressures and any compliances are at the volume of 0 K with zero-point motion, and the mean coefficient is the thermal pressure over three times the modulus there.", "Wavevectors q are in the reciprocal axes of the conventional cell.", "The remaining notes are on the crystal's structure and ground state.", "r²SCAN can give a metal moments that are too large, or that the real one lacks, and can choose the wrong order."], "caution": "The crystal's structure or ground state is in some doubt; see the notes after the results.", "values": {"mean_linear_expansion_at_300_K_1e-6_per_K": 9.4, "expansion_by_axis_at_300_K_1e-6_per_K": {"a": 9.3, "b": 9.3, "c": 9.5}, "thermal_pressure_by_axis_at_300_K_MPa_per_K": {"a": 4.3, "b": 4.3, "c": 4.5}, "compliances_at_0_K_per_TPa": {"S11 + S12": 2.84, "S13": -0.64, "S33": 3.32}, "mean_linear_expansion_by_temperature_1e-6_per_K": {"100 K": 3.3, "200 K": 7.4, "300 K": 9.4, "400 K": 10.3, "500 K": 10.9, "700 K": 11.4, "1000 K": 11.8, "1300 K": 12.0}, "mean_linear_expansion_from_300_to_1000_K_1e-6_per_K": 11.1, "fully_quasi_harmonic_expansion_at_300_K_1e-6_per_K": 9.7, "electrons_part_of_expansion_1e-6_per_K": 0.1, "mean_gruneisen_parameter_at_300_K": 1.51, "mean_frequency_by_third_of_the_modes_cm-1": {"lowest": 206, "middle": 299, "highest": 557}, "gruneisen_parameter_by_third_of_the_modes": {"lowest": 1.6, "middle": 1.5, "highest": 1.4}, "part_of_mean_expansion_by_third_of_the_modes_1e-6_per_K": {"lowest": 3.8, "middle": 3.3, "highest": 2.1}, "thermal_pressure_at_300_K_MPa_per_K": 4.4, "zero_point_swelling_percent_of_volume": 0.88, "volume_at_300_K_Å3_per_atom": 11.42, "density_at_300_K_g_per_cm3": 5.2, "static_bulk_modulus_GPa": 161, "bulk_modulus_at_0_K_GPa": 156, "bulk_modulus_at_300_K_GPa": 153, "heat_capacity_at_constant_pressure_at_300_K_J_per_K_mol_atoms": 20.0, "specific_heat_at_300_K_J_per_g_K": 0.56, "electrons_part_of_heat_capacity_J_per_K_mol_atoms": 0.3, "calculated_wavevectors": [{"at": "q = (1/4, 0, 0)", "percent_of_zone": 50.0, "modes_as_cm-1_and_gruneisen_parameter": [[146, 1.2], [149, 1.4], [160, 1.2], [171, 1.48], [183, 1.74], [195, 1.66], [211, 1.91], [217, 2.03], [246, 1.58], [248, 1.56], [253, 1.66], [268, 1.36], [286, 1.69], [293, 1.71], [296, 1.73], [336, 2.0], [347, 1.31], [365, 1.43], [582, 1.61], [588, 1.58], [625, 1.59], [627, 1.58], [660, 0.94], [660, 0.95]]}, {"at": "q = (1/4, 1/4, 0)", "percent_of_zone": 50.0, "modes_as_cm-1_and_gruneisen_parameter": [[209, 1.32], [225, 1.61], [227, 1.84], [230, 1.42], [235, 1.87], [238, 1.5], [273, 1.72], [276, 1.69], [282, 0.83], [289, 1.08], [300, 1.05], [304, 1.19], [324, 1.63], [329, 1.79], [336, 1.77], [338, 1.52], [349, 1.25], [360, 1.37], [571, 1.94], [572, 1.94], [632, 1.3], [633, 1.31], [670, 1.48], [674, 1.44]]}]}, "measured": ["The measured bulk modulus is 165 GPa, by compression in a diamond-anvil cell (Manoun et al., Physical Review B, 2006).", "Measured: bulk modulus 166 GPa (compression in a diamond-anvil cell).", "Measured: bulk modulus 138 GPa (polycrystal, ultrasonic speeds of sound).", "Measured: density 5.1 g/cm³.", "Measured: density 5.24 g/cm³ (211 MAX phase).", "Measured: density 5.24 g/cm³ (theoretical (X-ray) density).", "Measured: heat capacity 84 J/(mol K) (ceramic, 298 K).", "Measured: heat capacity 84 J/(mol K), or 21 J/(K·mol of atoms) (ceramic, 298 K).", "Measured: linear thermal expansion coefficient 13 10⁻⁶/K (211 MAX phase, polycrystal, dilatometry).", "Measured: linear thermal expansion coefficient 12.8 10⁻⁶/K (powder, in the basal plane, 298 to 1073 K, high-temperature X-ray diffraction).", "Measured: linear thermal expansion coefficient 12.1 10⁻⁶/K (powder, along c, 298 to 1073 K, high-temperature X-ray diffraction).", "Measured: linear thermal expansion coefficient 13.3 10⁻⁶/K (211 MAX phase, polycrystal, dilatometry).", "Measured: linear thermal expansion coefficient 12 10⁻⁶/K (along c, 298 to 1073 K, high-temperature XRD).", "Measured: linear thermal expansion coefficient 11.7 10⁻⁶/K (211 MAX phase, along c, high-temperature diffraction)."], "structure": {"cell": {"a": 2.852, "c": 12.795}, "sites": [["Cr", "4f", "1/3", "2/3", 0.5857], ["Al", "2c", "1/3", "2/3", 0.25], ["C", "2a", 0, 0, 0]], "relaxed_in": "r²SCAN", "starting_structure": "a calculated one from the Materials Project"}, "ground_state": {"method": "r²SCAN", "program": "dft", "energy_above_hull_meV_per_atom": 0, "magnetic_order": "antiferromagnetic"}, "notes_on_the_results": {"notes": ["The wavevectors were chosen by the learned potential PET-OMat, which gives 8.4 × 10⁻⁶/K for the mean coefficient, on a structure that the potential relaxed and DFT didn't. To judge by it, this set may miss the mean coefficient by 0.1 × 10⁻⁶/K, and an axis by 0.8.", "No mode at these wavevectors has a negative Grüneisen parameter.", "In DFT the crystal has no imaginary mode at the wavevectors that were calculated for these numbers, near the volume that zero-point motion gives it. The electrons are smeared by 0.25 eV, which can hide an instability that comes from states near the Fermi level. The crystal is stable throughout the zone in the learned potential PET-OMat, on a structure that the potential relaxed and DFT didn't.", "A separate calculation of its harmonic spectrum, by frozen waves, found no imaginary mode at its own wavevectors.", "The remaining notes are on the crystal's structure and ground state.", "In its magnetic order, a distortion strains the crystal by up to 0.2% and shifts atoms by up to 0.04 Å, which is averaged out in the structure that is given."]}, "run_times": {"this_property": ["The learned potential PET-OMat, relaxation, and quasi-harmonic phonons in supercells (8-atom unit cell): 2.2 min on 4 vCPUs (Intel Xeon).", "r²SCAN single point, 54 runs (spin-polarised): from 14 s (16 atoms, 504 k-points) to 2.7 min (32 atoms, 72 k-points) on 16 vCPUs (AMD EPYC), summing to 44 min.", "Together these used 12 vCPU-hours."]}}